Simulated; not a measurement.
{"formula": "MnInCrS4", "space_group": "Imma", "property": "effective masses", "method": {"name": "r²SCAN without spin–orbit coupling or phonons, as the bare bands' conductivity masses, averaged over each edge's carriers at 300 K", "program": "The DFT code and BoltzTraP2 26.3.1", "known_error": "We have no test on magnets, whose masses depend strongly on the functional."}, "notes": ["A carrier's mass is the harmonic mean over directions.", "The distance to the next band is the least at one k-point, among the states within 0.1 eV of the edge.", "Spin–orbit coupling on its heavy atoms can change the masses markedly.", "The moments are held in their order, which a real crystal may have lost at 300 K. Another order, even of nearly the same energy, can halve or double a heavy mass.", "The remaining notes are on the crystal's structure and ground state.", "r²SCAN can choose the wrong magnetic order, or give one to a crystal that really has none."], "caution": "The crystal's structure or ground state is in some doubt; see the notes after the results.", "values": {"electron_mass_mₑ": 1.0, "electron_masses_by_direction_mₑ": {"along a": 0.84, "along b": 1.0, "along c": 1.4}, "electron_density_of_states_mass_mₑ": 1.2, "effective_density_of_conduction_states_at_300_K_per_cm3": 3.5e+19, "distance_to_the_next_conduction_band_of_its_spin_eV": 0.0, "hole_mass_mₑ": 0.91, "hole_masses_by_direction_mₑ": {"along a": 0.39, "along b": 2.4, "along c": 3.2}, "hole_density_of_states_mass_mₑ": 1.6, "effective_density_of_valence_states_at_300_K_per_cm3": 5.2e+19, "distance_to_the_next_valence_band_of_its_spin_eV": 0.01}, "structure": {"cell": {"a": 7.292, "b": 7.422, "c": 10.474}, "sites": [["Mn", "4e", 0, 0.25, 0.6264], ["In", "4a", 0, 0, 0], ["Cr", "4c", 0.25, 0.25, 0.25], ["S", "8h", 0, 0.0265, 0.2493], ["S", "8i", 0.2462, 0.25, 0.0189]], "relaxed_in": "r²SCAN", "starting_structure": "a calculated one from the Materials Project"}, "ground_state": {"method": "r²SCAN", "program": "dft", "energy_above_hull_meV_per_atom": 23, "magnetic_order": "antiferromagnetic"}, "notes_on_the_results": {"notes": ["The magnetic cell is twice as large as the crystal's primitive cell. That folds the bands, so the next band can be the same one, brought from another wavevector.", "The remaining notes are on the crystal's structure and ground state.", "Without a U, the gap in r²SCAN of a compound with moments on an open d shell can be several times too narrow."]}, "run_times": {"this_property": ["r²SCAN single point with band energies, 6 runs (28 atoms, 72 k-points, spin-polarised): from 23 s (bands at 26 k-points) to 2.1 min (bands at 320 k-points) on 16 vCPUs (AMD EPYC), summing to 9.6 min.", "BoltzTraP2, band interpolation and Boltzmann transport (28 atoms, 24 bands, 648 irreducible k-points): 21 s on 4 vCPUs (AMD EPYC).", "Together these used 2.6 vCPU-hours."]}}